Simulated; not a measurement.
{"formula": "W3MoS8", "space_group": "P-6m2", "property": "core-level binding energy in X-ray photoemission", "of": {"line": "W 4f7/2"}, "method": {"name": "HSE06 without the valence electrons' spin–orbit coupling, with a core electron taken out of one atom in a supercell of 108 atoms, and the valence electrons relaxed (ΔSCF)", "program": "dft", "known_error": "In our tests without moments, this calculation in HSE06 put 15 measured lines of elements past Ti too low by 0.4 to 2.8 eV, so only differences between one element's crystals should be set against measurements."}, "notes": ["The hole leaves the supercell charged. The DFT code adds -0.07 eV for its periodic images, with the electrons' permittivity of 5.5 to 13.6 that it gives in r²SCAN.", "Counted from the valence band's top, an energy tells as much of that top as of the atom's charge, and a spectrum that is counted from the Fermi level would lie higher.", "The sites of W are numbered as the structure lists them, and a value without a site is the mean over its atoms.", "The energies are the calculation's own, with no measured line to set their scale. In the supercell, the DFT code's search for a lower state of the electrons was off. Satellites, vibrations and surfaces are left out."], "caution": "The crystal's structure or ground state is in some doubt; see the notes after the results.", "values": {"binding_energy_from_the_valence_band_top_eV": 32.01, "binding_energy_from_the_valence_band_top_by_site_eV": {"W1": 32.01, "W2": 32.01}, "counted_from": "the valence band's top"}, "structure": {"cell": {"a": 3.171, "c": 24.954}, "sites": [["W", "1a", 0, 0, 0], ["W", "2h", "1/3", "2/3", 0.2503], ["Mo", "1b", 0, 0, 0.5], ["S", "2g", 0, 0, 0.1877], ["S", "2g", 0, 0, 0.3129], ["S", "2h", "1/3", "2/3", 0.0626], ["S", "2h", "1/3", "2/3", 0.4376]], "relaxed_in": "r²SCAN+rVV10", "starting_structure": "an ordered model of a disordered alloy, made by putting other elements into a structure from the Materials Project or the Crystallography Open Database and relaxing it with the learned potential PET-OMat"}, "ground_state": {"method": "r²SCAN+rVV10", "program": "dft", "energy_above_hull_meV_per_atom": 0, "magnetic_order": "none"}, "notes_on_the_results": {"notes": ["The same calculation in plain r²SCAN gives a mean of 32.75 eV. Part of that difference is the core's own, and alike in all of the element's crystals.", "The remaining notes are on the crystal's structure and ground state.", "At its size, the gap in r²SCAN+rVV10 is typically 20 to 40% too narrow, by our tests, and can be under half the real one."]}, "run_times": {"this_property": ["HSE06 single point (12 atoms, 81 k-points): 18 s on 16 vCPUs (AMD EPYC).", "r²SCAN DFPT permittivity and Born charges with their ground state (12 atoms, 242 k-points, 242-point k-mesh for the density and further k-points of its own for the field's response): 30 s on 16 vCPUs (AMD EPYC).", "pydefect, image-charge correction: 2 s on 4 vCPUs (AMD EPYC).", "HSE06 ΔSCF core-level binding energy from a ground state and a spin-polarised core-hole run, 2 runs (108 atoms, 9 k-points): 46 to 86 min each on 32 vCPUs.", "r²SCAN+rVV10 single point (12 atoms, 81 k-points): 8 s on 4 vCPUs (AMD EPYC).", "r²SCAN single point (12 atoms, 81 k-points): 10 s on 4 vCPUs (AMD EPYC).", "r²SCAN ΔSCF core-level binding energy from a ground state and a spin-polarised core-hole run, 2 runs (108 atoms, 9 k-points): 6.8 to 7.4 min each on 16 vCPUs (AMD EPYC).", "Together these used 75 vCPU-hours."]}}